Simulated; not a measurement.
{"series": "Ru(Me-amd)2(CO)2* → Ru(Me-amd)2(CO)* + CO* (Me-amd is N,N'-dimethylacetamidinate, C4H9N2) on RuAl(100)", "what_changes": "the layer that covers the face", "about": "These values are gathered from the members' own records, and the series may have further members that aren't given here. A pair of members is compared in the methods that have both. The methods disagree on it if two put it in opposite orders, each by more than any stated margin, and it's otherwise too close to tell if one is within that margin. Signs are counted likewise. A percentage is null where the mean size is within the margin. Agreement between methods doesn't show that they're right.", "quantities": [{"quantity": "the top above the free molecule, in eV", "methods_and_checks": ["Plane-wave PAW DFT. rev-vdW-DF2 made the structures and vibrations, from starts that learned potentials proposed, and r²SCAN+rVV10, optB88-vdW and RPBE are single points on those structures. optB88-vdW is close kin to rev-vdW-DF2, so their agreement shows little. RPBE has no dispersion, so it binds large fragments too weakly, to the slab and to each other. A star marks what is adsorbed. Energies are electronic, with no zero-point energy unless they say so. PET-MAD ran with D3 dispersion. A covered cell keeps its whole layer, and no barrier to getting through that is counted. Against 15 barriers of small molecules on Ru, Rh, Ir and NiAl, derived from measurements (three are those of functionals that match molecular beams, one of them RPBE), the mean absolute error was 0.41 eV (46% of the mean size) in rev-vdW-DF2, 0.50 (55%) in r²SCAN+rVV10, 0.35 (39%) in optB88-vdW and 0.16 (18%) in RPBE. On average rev-vdW-DF2 put the 7 from the gas 0.56 eV (77%) too low, the 5 splittings on the surface 0.29 eV (31%) too low and the 3 recombinations 0.28 eV (22%) too high. In rev-vdW-DF2, 29 differences between them of over 0.2 eV (0.87 on average) were 58% off, and 86% had the right sign. So rev-vdW-DF2 missed our pass mark (0.2 eV and 25%, with differences under 50% off and 85% right in sign). RPBE met it. Trends between faces are barely tested. No measured case had a halogen, a precursor or a large ligand, or was on Mo or a silicide. That check is of clean faces. Among spectators only two values were checked, water's binding among O on Ru and CO's barrier to burning among O on Rh (with 0.44 of a layer, against the measured 0.5), and the mean absolute error was 0.18 eV (20% of the mean size) in rev-vdW-DF2, 0.33 (37%) in r²SCAN+rVV10, 0.18 (21%) in optB88-vdW and 0.27 (30%) in RPBE. These are too few for a pass."], "members": [{"member": "none", "rev-vdW-DF2": -1.26, "r²SCAN+rVV10": -1.4, "optB88-vdW": -1.44, "RPBE": 0.96}, {"member": "CH3CH(CH2)CH3*, 3 in the cell, or 1.9 a nm² (CH3CH(CH2)CH3 is isobutyl, C4H9)", "note": "Its own record lists doubts.", "rev-vdW-DF2": -2.03, "r²SCAN+rVV10": -2.21, "optB88-vdW": -2.38, "RPBE": 1.02}, {"member": "Me-amd*, 3 in the cell, or 1.9 a nm² (Me-amd is N,N'-dimethylacetamidinate, C4H9N2)", "note": "Its own record lists doubts.", "rev-vdW-DF2": -1.1, "r²SCAN+rVV10": -1.34, "optB88-vdW": -1.46, "RPBE": 2.66}, {"member": "CH3*, 4 in the cell, or 2.5 a nm²", "note": "The reactants are still whole on both sides of this saddle, so it only changes how they're bound. Its own record lists doubts.", "rev-vdW-DF2": -1.58, "r²SCAN+rVV10": -1.79, "optB88-vdW": -1.84, "RPBE": 1.31}, {"member": "C2H5*, 7 in the cell, or 4.3 a nm²", "rev-vdW-DF2": 0.92, "r²SCAN+rVV10": 0.54, "optB88-vdW": 0.79, "RPBE": 5.47}, {"member": "H*, 22 in the cell, or 13.6 a nm²", "note": "The saddle's mode hardly changes the reacting Ru–C distance, so it's mainly another motion, such as a turn, a slide or an approach to the slab. Its own record lists doubts.", "r²SCAN+rVV10": -2.43, "optB88-vdW": -2.21, "RPBE": 0.69}, {"member": "Al*, 24 in the cell, or 14.9 a nm²", "note": "The Ru–C distance is already 2.63 Å in the minimum before this saddle, which is past what counts as a bond. Its own record lists doubts.", "rev-vdW-DF2": -1.37, "r²SCAN+rVV10": -1.59, "optB88-vdW": -1.82, "RPBE": 2.11}, {"member": "Ru*, 36 in the cell, or 22.3 a nm²", "note": "Its own record lists doubts.", "rev-vdW-DF2": -6.38, "r²SCAN+rVV10": -6.69, "optB88-vdW": -6.25, "RPBE": -2.65}]}]}